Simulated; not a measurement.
{"formula": "Ba3Cu9Zn2", "space_group": "Immm", "property": "plasma frequency and Fermi velocity", "method": {"name": "r²SCAN", "program": "The DFT code and BoltzTraP2 26.3.1", "known_error": "In our tests on 28 metals, its plasma frequencies missed the measured ones by 13% in the median and were mostly too high, most of all in the magnets Fe and FeSn, at 1.7 and 2.6 times the measured."}, "notes": ["BoltzTraP2 interpolated the bands from 2392 irreducible k-points. The sums over the Fermi surface are at 300 K, without spin–orbit coupling. The plasma frequency is Drude's, unscreened. All electrons are taken to have one mean free path λ, which isn't calculated. Correlations that make electrons heavier are left out."], "values": {"plasma_frequency_eV": 3.52, "rms_fermi_velocity_1e5_m_per_s": 5.06, "resistivity_times_mean_free_path_1e-16_ohm_m2": 21.6, "lowest_plasma_frequency_eV": 2.3, "highest_plasma_frequency_eV": 4.44, "resistivity_times_mean_free_path_along_best_axis_1e-16_ohm_m2": 14.4, "resistivity_times_mean_free_path_along_worst_axis_1e-16_ohm_m2": 41.8}, "structure": {"cell": {"a": 4.225, "b": 10.509, "c": 12.469}, "sites": [["Ba", "2a", 0, 0, 0], ["Ba", "4i", 0, 0, 0.2997], ["Cu", "2d", 0.5, 0, 0.5], ["Cu", "8l", 0, 0.2879, 0.1032], ["Cu", "8l", 0, 0.2847, 0.3033], ["Zn", "4h", 0, 0.2264, 0.5]], "relaxed_in": "r²SCAN", "starting_structure": "a calculated one from the Alexandria database"}, "ground_state": {"method": "r²SCAN", "program": "dft", "energy_above_hull_meV_per_atom": 47, "magnetic_order": "none"}, "notes_on_the_results": {"notes": ["The plasma frequency is 4.44 eV along a, 3.49 along c and 2.30 along b, with a root mean square of 3.52. On their own k-mesh, these sums have 0.37 states per eV and atom at the Fermi level.", "The resistivity times λ is 14.4 × 10⁻¹⁶ Ω m² along a, 22.0 along c and 41.8 along b, with a harmonic mean of 21.6."]}, "run_times": {"this_property": ["r²SCAN single point with band energies, 13 runs (14 atoms, 160 k-points): from 15 s (bands at 54 k-points) to 73 s (bands at 320 k-points) on 16 vCPUs, summing to 9.3 min.", "BoltzTraP2, band interpolation and Boltzmann transport, 5 runs (14 atoms, 7 bands): from 2 s (54 irreducible k-points) to 23 s (2,392 irreducible k-points) on 4 vCPUs (AMD EPYC), summing to 39 s.", "Together these used 2.5 vCPU-hours."]}}